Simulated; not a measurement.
{"formula": "BaMg5Sn2", "space_group": "Immm", "property": "plasma frequency and Fermi velocity", "method": {"name": "r²SCAN", "program": "The DFT code and BoltzTraP2 26.3.1", "known_error": "In our tests on 28 metals, its plasma frequencies missed the measured ones by 13% in the median and were mostly too high, most of all in the magnets Fe and FeSn, at 1.7 and 2.6 times the measured."}, "notes": ["BoltzTraP2 interpolated the bands from 1066 irreducible k-points. The sums over the Fermi surface are at 300 K, without spin–orbit coupling. The plasma frequency is Drude's, unscreened. All electrons are taken to have one mean free path λ, which isn't calculated. Correlations that make electrons heavier are left out."], "values": {"plasma_frequency_eV": 2.04, "rms_fermi_velocity_1e5_m_per_s": 4.23, "resistivity_times_mean_free_path_1e-16_ohm_m2": 53.7, "lowest_plasma_frequency_eV": 1.79, "highest_plasma_frequency_eV": 2.24, "resistivity_times_mean_free_path_along_best_axis_1e-16_ohm_m2": 47.2, "resistivity_times_mean_free_path_along_worst_axis_1e-16_ohm_m2": 67.4}, "structure": {"cell": {"a": 4.615, "b": 8.453, "c": 11.25}, "sites": [["Ba", "2a", 0, 0, 0], ["Mg", "2d", 0.5, 0, 0.5], ["Mg", "8l", 0, 0.1808, 0.3565], ["Sn", "4j", 0.5, 0, 0.2448]], "relaxed_in": "r²SCAN", "starting_structure": "a calculated one from the Alexandria database"}, "ground_state": {"method": "r²SCAN", "program": "dft", "energy_above_hull_meV_per_atom": 23, "magnetic_order": "none"}, "notes_on_the_results": {"notes": ["The plasma frequency is 2.24 eV along c, 2.08 along b and 1.79 along a, with a root mean square of 2.04. On their own k-mesh, these sums have 0.25 states per eV and atom at the Fermi level.", "The resistivity times λ is 47.2 × 10⁻¹⁶ Ω m² along c, 50.4 along b and 67.4 along a, with a harmonic mean of 53.7."]}, "run_times": {"this_property": ["r²SCAN single point with band energies (8 atoms, 288 k-points, bands at 71 k-points): 18 s on 4 vCPUs (AMD EPYC).", "r²SCAN single point with band energies, 6 runs (8 atoms, 288 k-points): from 11 s (bands at 188 k-points) to 20 s (bands at 1,066 k-points) on 16 vCPUs (AMD EPYC), summing to 87 s.", "BoltzTraP2, band interpolation and Boltzmann transport, 4 runs (8 atoms, 5 bands): from 3 s (71 irreducible k-points) to 7 s (1,066 irreducible k-points) on 4 vCPUs (AMD EPYC), summing to 17 s.", "Together these used 26 vCPU-minutes."]}}